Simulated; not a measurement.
{"formula": "VRhP", "space_group": "P-62m", "property": "relaxed structure and formation energy", "method": {"name": "r²SCAN", "program": "dft", "known_error": "On magnetic metals in our tests, it missed measured formation enthalpies by 0.08 eV per atom and volumes by 2% on average. Its competing phases and elements may have used any of our builds. Put on one zero, their energies agreed within 0.13 meV per atom in nine of ten, but about one magnetic run in fifty ended in another state."}, "notes": ["A learned potential took the relaxation's first steps, and DFT finished it. No distortion of lower symmetry was looked for, except any that an order of spins or orbitals brings, so the crystal may be unstable against one.", "The hull is built from a list of measured and predicted phases of these elements, in the same method. Most of those were relaxed by a learned potential and then loosely by DFT, which in a few left the potential's cell as it was.", "In our tests the cohesive energies of 22 transition metals missed by 0.4 eV per atom on average, and a compound carries its elements' errors in proportion.", "A label such as P1 counts that element's sites, in the structure's order.", "The formation energy is relative to bcc V, fcc Rh and black P (measured enthalpies usually start from red P or else from white P, which lies higher).", "r²SCAN can give a metal moments that are too large, or that the real one lacks, and can choose the wrong order.", "r²SCAN's large moments on V made several metals' volumes over 5% too large in our tests."], "caution": "Some of these results are doubtful; see the notes after them.", "structure": {"cell": {"a": 6.116, "c": 3.686}, "sites": [["V", "3f", 0.4082, 0, 0], ["Rh", "3g", 0.7401, 0, 0.5], ["P", "1a", 0, 0, 0], ["P", "2d", "1/3", "2/3", 0.5]], "relaxed_in": "r²SCAN", "before_relaxation": {"source": "a calculated one from the Open Quantum Materials Database", "space_group": "P-62m", "cell": {"a": 6.118, "c": 3.689}, "sites": [["V", "3f", 0.4045, 0, 0], ["Rh", "3g", 0.7375, 0, 0.5], ["P", "1a", 0, 0, 0], ["P", "2d", "1/3", "2/3", 0.5]]}}, "values": {"formation_energy_eV_per_atom": -0.875, "energy_above_hull_meV_per_atom": 35, "cohesive_energy_eV_per_atom": 5.37, "band_gap_eV": 0.0, "states_at_fermi_level_per_eV_per_atom": 0.11, "unenhanced_sommerfeld_coefficient_mJ_per_K2_per_mol_of_atoms": 0.27, "density_g_per_cm3": 7.71, "volume_Å3_per_atom": 13.27, "magnetic_order": "antiferromagnetic", "kind_of_order_is_decided_in_this_method": true, "net_moment_μB_per_formula_unit": 0.0, "dimensions_of_bonding": 3, "is_polar": false, "nearest_neighbours_Å": {"Rh–P": 2.3, "V–P": 2.5}, "neighbours": {"V": "5 P (1 at 2.50 and 4 at 2.61 Å), 6 Rh (2 at 2.74 and 4 at 2.86 Å) and 4 V at 3.21 Å", "Rh": "4 P (2 at 2.30 and 2 at 2.43 Å), 6 V (2 at 2.74 and 4 at 2.86 Å) and 2 Rh at 2.75 Å [RhP₄ tetrahedron, angles 98 to 115°]", "P1": "6 Rh at 2.43 Å and 3 V at 2.50 Å [PRh₆V₃ tricapped trigonal prism]", "P2": "3 Rh at 2.30 Å and 6 V at 2.61 Å [PRh₃V₆ tricapped trigonal prism]"}, "lowest_mixture_of_other_formulas": [{"formula": "V12P7", "space_group": "P-6", "share_of_atoms": 0.487, "formation_energy_eV_per_atom": -0.916, "structure_is_from": "the Materials Project"}, {"formula": "Rh2P", "space_group": "Fm-3m", "share_of_atoms": 0.462, "formation_energy_eV_per_atom": -0.844, "structure_is_from": "the Materials Project"}, {"formula": "VRh", "space_group": "Cmmm", "share_of_atoms": 0.051, "formation_energy_eV_per_atom": -0.442, "structure_is_from": "the Materials Project"}], "energy_above_that_mixture_meV_per_atom": -16}, "notes_on_the_results": {"notes": ["The states at the Fermi level are averaged over about 0.1 eV. Its bands overlap so little that this average may be what gives it most of them, so they and the Sommerfeld coefficient are only rough.", "Through its 5 P, V shares edges with 6 V and 6 Rh, and corners with 10 V (V–P–V 120 to 138°) and 6 Rh. Through its 4 P, Rh shares edges with 6 V and 2 Rh, and corners with 6 V and 10 Rh (Rh–P–Rh 98 to 142°).", "The crystal lies 35 meV per atom above another structure of this formula, one built by analogy with a form of NbRhP, in space group Pnma. That structure has a formation energy of −0.910 eV per atom and 13.3 Å³ per atom, and is listed with 12 atoms in its primitive cell. On its own mesh of k-points, that structure's gap is 0.2 eV in r²SCAN (a full calculation may find another magnetic order, and a gap that differs by about 1 eV).", "A non-collinear magnetic order, of which none was calculated, is likely to be lower.", "In its magnetic order, a distortion shifts atoms by up to 0.02 Å, which is averaged out in the structure that is given.", "Any gap is under 0.05 eV, as the valence and conduction bands touch or nearly do.", "Its bands, in r²SCAN, touch or overlap only slightly, and that functional can close a real gap."]}, "run_times": {"relaxation_and_ground_state": ["The learned potential PET-OMat, first guess at the structure, which DFT may not use (9 atoms): 9 s on 4 vCPUs (Intel Xeon).", "r²SCAN single point, 9 runs (9 atoms): from 15 s (96 k-points, spin-polarised) to 48 s (832 k-points, spin-polarised) on 4 vCPUs (Intel Xeon), summing to 4.0 min.", "r²SCAN single point, 12 runs (spin-polarised): from 12 s (18 atoms, 288 k-points, light settings) to 64 s (18 atoms, 512 k-points) on 16 vCPUs, summing to 5.8 min.", "r²SCAN relaxation, 5 runs (spin-polarised): from 13 s (9 atoms, 360 k-points, 6 steps) to 92 s (18 atoms, 180 k-points, 6 steps) on 16 vCPUs (Intel Xeon), summing to 3.0 min.", "r²SCAN single point with band energies, 2 runs (18 atoms, 512 k-points, spin-polarised): 58 s (bands at 14 k-points) and 91 s (bands at 171 k-points) on 16 vCPUs (Intel Xeon).", "Together these used 3.3 vCPU-hours."]}}